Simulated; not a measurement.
{"formula": "TiPO4", "space_group": "Pnma", "property": "magnetic ground state among collinear orders", "method": {"name": "r²SCAN+U (U = 1.4 eV on Ti)", "program": "dft", "known_error": "On oxides and halides with a U in our tests, it told rightly whether a magnet has a net moment or is an antiferromagnet in 158 of 184, missed measured ordered moments by 0.3 μB on average, and gave an order to 10 of 11 that really have none. Its competing phases and elements may have used any of our builds. Put on one zero, their energies agreed within 0.13 meV per atom in nine of ten, but about one magnetic run in fifty ended in another state."}, "notes": ["The moments are spins alone, and a site's is that within a sphere whose radius is about 0.4 of its atom's shortest bond.", "A U can give moments to a compound with one d electron that really has none, as it does the metal SrVO₃, and VO₂, whose ions really pair."], "caution": "Some of these results are doubtful; see the notes after them.", "values": {"magnetic_order": "ferromagnetic", "kind_of_order_is_decided_in_this_method": false, "net_moment_μB_per_formula_unit": 1.0, "magnetisation_T": 0.16, "site_moments_μB": {"Ti": 0.7}, "list_of_orders": [{"order": "parallel spins", "energy_meV_per_magnetic_atom": 0}, {"order": "spins opposed in none of the Ti–Ti pairs at 3.87 Å and all at 5.31 Å", "energy_meV_per_magnetic_atom": 0.3}, {"order": "spins opposed in 1/4 of the Ti–Ti pairs at 3.87 Å and 1/4 at 5.31 Å", "energy_meV_per_magnetic_atom": 1.5}, {"order": "spins opposed in half of the Ti–Ti pairs at 3.87 Å and none at 5.31 Å", "energy_meV_per_magnetic_atom": 2.9}, {"order": "spins opposed in all of the Ti–Ti pairs at 3.87 Å and all at 5.31 Å", "energy_meV_per_magnetic_atom": 6.5}]}, "structure": {"cell": {"a": 9.823, "b": 5.907, "c": 4.958}, "sites": [["Ti", "4c", 0.2334, 0.25, 0.0473], ["P", "4c", 0.4085, 0.25, 0.6159], ["O", "4c", 0.0618, 0.25, 0.8454], ["O", "4c", 0.3754, 0.25, 0.3161], ["O", "8d", 0.1604, 0.5463, 0.2626]], "relaxed_in": "r²SCAN+U (U = 1.4 eV on Ti)", "starting_structure": "a calculated one from the Materials Project"}, "ground_state": {"method": "r²SCAN+U", "program": "dft", "energy_above_hull_meV_per_atom": 35}, "notes_on_the_results": {"notes": ["By their coarse meshes of k-points, the list's energies can be several meV off.", "The crystal lies 35 meV per atom above another structure of this formula, a measured one (COD 8103856) in space group Cmcm.", "The magnetic order is undecided, since the lowest states are too close to rank with confidence. One of them has opposed spins and no net moment, and the values are for another.", "This is the lowest state found from 16 collinear starts. The list's distances and energies, per Ti, are from rougher runs with fewer k-points, on the structure relaxed from parallel spins. With the full k-points, and relaxed only where that promised a gain, the best other state lies 0.3 meV per Ti higher. The gap depends on the order: in r²SCAN+U and on the same k-points, another state, with opposed spins and no net moment, has a gap that is 0.17 eV wider. In the rougher runs, an opposed order at +2.9 meV per Ti has a gap in r²SCAN+U that is 0.23 eV wider than parallel spins'. The list leaves out further states, from +2.9 up.", "The electrons with a U may settle in several states, and this is the lowest that a search found in this cell."]}}